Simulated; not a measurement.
{"formula": "Fr2S2", "space_group": "Immm", "property": "refractive index and optical absorption", "method": {"name": "r²SCAN+rVV10 by independent particles, moved to HSE06's gap, without excitons, local fields, phonons or spin–orbit coupling", "program": "dft", "known_error": "In our tests on 54 crystals with direct gaps over 1.2 eV, it missed the refractive index measured below the gap by 3% on average, while Abbe numbers were about a quarter too high, and absorption near the edge was often only half the measured."}, "notes": ["Local fields, which are strong in a molecule or a molecular ion, would lower the index most along its bonds, and can halve the birefringence.", "The onsets share the error of HSE06's gap. In our tests on 150 semiconductors to which it gave 1 to 4 eV, HSE06 missed the measured gap by 0.3 eV on average, and was up to about 1 eV too narrow in ionic ones.", "Coordinates of k are in the reciprocal axes of the conventional cell.", "The remaining notes are on the crystal's structure and ground state.", "Nearly all the compounds of Fr from which the hull is built are copies of like elements' compounds, so a missing competing phase is likelier than usual.", "The gap in r²SCAN+rVV10 is typically 20 to 30% too narrow, by our tests."], "caution": "The crystal's structure or ground state is in some doubt; see the notes after the results.", "values": {"refractive_index_at_long_wavelengths": 1.85, "electronic_permittivity": 3.4, "refractive_index_at_589_nm": 1.91, "refractive_index_at_589_nm_by_polarisation": {"along a": 1.84, "along b": 2.03, "along c": 1.85}, "birefringence_at_long_wavelengths": 0.172, "birefringence_at_589_nm": 0.192, "abbe_number": null, "onset_of_direct_absorption_at_1_per_μm_eV": 2.89, "onset_above_band_gap_eV": 0.58, "onset_of_direct_absorption_at_10_per_μm_eV": 4.15, "direct_absorption_at_589_nm_per_μm": 0, "efficiency_of_an_ideal_solar_cell_0.5_μm_thick_by_direct_absorption_percent": 6.0}, "structure": {"cell": {"a": 5.124, "b": 7.603, "c": 8.94}, "sites": [["Fr", "4i", 0, 0, 0.2556], ["S", "4g", 0, 0.361, 0]], "relaxed_in": "r²SCAN+rVV10", "starting_structure": "a guess, made by putting other elements into another crystal's structure, with its cell estimated from like compounds, by learned potentials and a fit to DFT's volumes"}, "ground_state": {"method": "r²SCAN+rVV10", "program": "dft", "energy_above_hull_meV_per_atom": 9, "magnetic_order": "none"}, "notes_on_the_results": {"notes": ["Every transition is moved up by 0.73 eV, which makes the least direct gap 2.52 eV, as in HSE06. The band gap in HSE06 is 2.31 eV, and without phonons nothing is absorbed between the two.", "The transition across r²SCAN+rVV10's least direct gap, at a point near k = (0, 0.2, 0), is weak: its Kane energy 2|p|²/m is 0.10 eV, as a mean over polarisations (0.00 along a, 0.00 along b and 0.31 along c). The first transition at that point whose mean Kane energy is 1 eV or more lies 2.83 eV higher.", "Direct absorption that is under 1 per μm, but can still matter in a thick piece, begins at the least direct gap of 2.52 eV.", "Some polarisation reaches 1 per μm at 2.58 eV, and at 3.14 eV all of them do, a spread of 0.56 eV. By axis, it is first reached at 2.85 eV along a, 3.14 eV along b and 2.58 eV along c.", "Up to 10 eV, the mean ε₂, smoothed by 0.1 eV, has peaks of 1.2 at 4.4 eV and 5.7 at 7.5 eV.", "The mean index rises by 0.0673 from 656 to 486 nm, for an Abbe number of 13.5, which doesn't count, since the crystal absorbs at or near those wavelengths.", "Sunlight (AM1.5G) offers 8.7 mA/cm² above the band gap of 2.31 eV, of which a film 500 nm thick on a mirror, with no reflection at its front, absorbs 3.3 by direct transitions. With only the radiative loss of a perfect absorber with that gap, a film's efficiency would be 6.0%.", "The remaining notes are on the crystal's structure and ground state.", "The crystal lies 9 meV per atom above another structure of this formula, one built by analogy with a form of NaS, in space group P6_3/mmc."]}, "run_times": {"this_property": ["HSE06 single point with band energies (4 atoms, 75 k-points, bands at 5 k-points): 9 s on 16 vCPUs (AMD EPYC).", "r²SCAN+rVV10 single point with independent-particle optics, 2 runs (4 atoms, 96 k-points): 14 s (1 k-point for the optics, 10 empty bands) and 73 s (30 empty bands, k·p interpolation between the k-points) on 4 vCPUs (AMD EPYC).", "Together these used 8.2 vCPU-minutes."]}}